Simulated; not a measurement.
{"series": "A radical breaks one of a surface atom's bonds (the etchant: H; the atom's end groups: F₂; the atom's bonds to the solid: 2; the atom that the radical attacks: the reacting one; the earlier steps: 1 × F₂; the kind of bond: one to the solid)", "what_changes": "the surface and its site, and where an atom has unlike bonds the one that breaks", "about": "These values are gathered from the members' own records, and the series may have further members that aren't given here. A pair of members is compared in the methods that have both. The methods disagree on it if two put it in opposite orders, each by more than any stated margin, and it's otherwise too close to tell if one is within that margin. Signs are counted likewise. A percentage is null where the mean size is within the margin. Agreement between methods doesn't show that they're right.", "quantities": [{"quantity": "the largest rise on the whole way from the reactants to the products, any desorption included, in eV", "methods_and_checks": [{"for": ["Ge(110), with one F on each top Ge atom; site 1; (*Ge)(*GeF)GeF₂; bond to *Ge (a back bond)", "Si₀.₅Ge₀.₅(100)-(2×1), with one F on each dimer atom; site 3; (*Si)₂GeF₂; bond to *Si (a back bond)", "Si₀.₅Ge₀.₅(100)-(2×1), with one F on each dimer atom; site 4; (*Ge)₂SiF₂; bond to *Ge (a back bond)"], "about": "Plane-wave PAW DFT on slabs in the DFT code, with no zero-point terms. A learned potential proposed the structures, r²SCAN+rVV10 converged them, and any other method is a single point on those. For five abstractions of H from silanes and germane by H or Br atoms in the gas, whose measured activation energies are 0.03 to 0.22 eV, r²SCAN+rVV10 and HSE06-D3(BJ) gave no barrier, and CCSD(T) on r²SCAN+rVV10's paths was 67% too low, so all missed our mark. The highest step of one atom's removal didn't predict the measured activation energies of eight whole etches of Si and SiO₂, and missed our mark. Three of those, all by halogens or their atoms, had a stage for which no path to a stable product was found, and the other five were off by 0.8 eV on average (about 80%). RPBE has no dispersion term, so can put a state that dispersion binds, as it does a large adsorbed molecule, far too high. The methods' agreement is therefore also counted without it."}, {"for": ["Ge(110), with one F on each top Ge atom; site 1; (*Ge)(*GeF)GeF₂; bond to *GeF (a chain bond)", "Si(100)-(2×1), with one F on each dimer atom; site 1; (*Si)₂SiF₂; bond to *Si (a back bond)", "Si(111), with one F on each top Si atom; site 1; (*Si)₂SiF₂; bond to *Si (a back bond)", "Si₀.₅Ge₀.₅(100)-(2×1), with one F on each dimer atom; site 1; (*Ge)₂GeF₂; bond to *Ge (a back bond)", "Si₀.₅Ge₀.₅(100)-(2×1), with one F on each dimer atom; site 2; (*Ge)(*Si)SiF₂; bond to *Ge (a back bond)", "diamond(100)-(2×1), with one F on each dimer atom; site 1; (*C)₂CF₂; bond to *C (a back bond)"], "about": "Plane-wave PAW DFT on slabs in the DFT code, with no zero-point terms. A learned potential proposed the structures, r²SCAN+rVV10 converged them, and any other method is a single point on those. For five abstractions of H from silanes and germane by H or Br atoms in the gas, whose measured activation energies are 0.03 to 0.22 eV, r²SCAN+rVV10 and HSE06-D3(BJ) gave no barrier, and CCSD(T) on r²SCAN+rVV10's paths was 67% too low, so all missed our mark. The highest step of one atom's removal didn't predict the measured activation energies of eight whole etches of Si and SiO₂, and missed our mark. Three of those, all by halogens or their atoms, had a stage for which no path to a stable product was found, and the other five were off by 0.8 eV on average (about 80%). RPBE has no dispersion term, so can put a state that dispersion binds, as it does a large adsorbed molecule, far too high. The methods' agreement is therefore also counted without it. A value “on a cluster” is a hybrid's on the slab, corrected to the named method on a cluster that is cut from it, and so isn't independent of that hybrid's."}], "members": [{"member": "Ge(110), with one F on each top Ge atom; site 1; (*Ge)(*GeF)GeF₂; bond to *Ge (a back bond)", "note": "No path was found. A search for the etchant's first reaction there has a record of its own. Earlier steps pressed their atoms into a tight place, and the value includes the relief of any strain there."}, {"member": "Ge(110), with one F on each top Ge atom; site 1; (*Ge)(*GeF)GeF₂; bond to *GeF (a chain bond)", "note": "No saddle was found. Its own record lists a doubt. Earlier steps pressed their atoms into a tight place, and the value includes the relief of any strain there.", "r²SCAN+rVV10": 0.0}, {"member": "Si(100)-(2×1), with one F on each dimer atom; site 1; (*Si)₂SiF₂; bond to *Si (a back bond)", "note": "No saddle was found. Its own record lists a doubt. Its path was found by leading the etchant in along one line, and a free one may react elsewhere first.", "r²SCAN+rVV10": 0.0}, {"member": "Si(111), with one F on each top Si atom; site 1; (*Si)₂SiF₂; bond to *Si (a back bond)", "note": "No saddle was found. Its own record lists a doubt. In the surface before the step F74 lies 1.7 Å under Si46, where it may not get directly from the gas. Its path was found by leading the etchant in along one line, and a free one may react elsewhere first.", "r²SCAN+rVV10": 0.0}, {"member": "Si₀.₅Ge₀.₅(100)-(2×1), with one F on each dimer atom; site 1; (*Ge)₂GeF₂; bond to *Ge (a back bond)", "note": "No saddle was found. Its own record lists a doubt. Its path was found by leading the etchant in along one line, and a free one may react elsewhere first.", "r²SCAN+rVV10": 0.0}, {"member": "Si₀.₅Ge₀.₅(100)-(2×1), with one F on each dimer atom; site 2; (*Ge)(*Si)SiF₂; bond to *Ge (a back bond)", "note": "No saddle was found. Its own record lists a doubt. Its path was found by leading the etchant in along one line, and a free one may react elsewhere first.", "r²SCAN+rVV10": 0.0}, {"member": "Si₀.₅Ge₀.₅(100)-(2×1), with one F on each dimer atom; site 3; (*Si)₂GeF₂; bond to *Si (a back bond)", "note": "No path was found. A search for the etchant's first reaction there has a record of its own."}, {"member": "Si₀.₅Ge₀.₅(100)-(2×1), with one F on each dimer atom; site 4; (*Ge)₂SiF₂; bond to *Ge (a back bond)", "note": "No saddle was found. Its own record lists a doubt. Its path was found by leading the etchant in along one line, and a free one may react elsewhere first.", "r²SCAN+rVV10": 0.0}, {"member": "diamond(100)-(2×1), with one F on each dimer atom; site 1; (*C)₂CF₂; bond to *C (a back bond)", "note": "Its own record lists a doubt. Earlier steps pressed their atoms into a tight place, and the value includes the relief of any strain there.", "r²SCAN+rVV10": 1.45, "CCSD(T) on a cluster": 1.76, "HSE06-D3(BJ)": 1.65, "rev-vdW-DF2": 1.35, "RPBE": 1.67, "ωB97M-V": 1.78}]}, {"quantity": "the reaction energy, in eV", "methods_and_checks": [{"for": ["Ge(110), with one F on each top Ge atom; site 1; (*Ge)(*GeF)GeF₂; bond to *Ge (a back bond)", "Si₀.₅Ge₀.₅(100)-(2×1), with one F on each dimer atom; site 3; (*Si)₂GeF₂; bond to *Si (a back bond)", "Si₀.₅Ge₀.₅(100)-(2×1), with one F on each dimer atom; site 4; (*Ge)₂SiF₂; bond to *Ge (a back bond)"], "about": "Plane-wave PAW DFT on slabs in the DFT code, with no zero-point terms. A learned potential proposed the structures, r²SCAN+rVV10 converged them, and any other method is a single point on those. For five abstractions of H from silanes and germane by H or Br atoms in the gas, whose measured activation energies are 0.03 to 0.22 eV, r²SCAN+rVV10 and HSE06-D3(BJ) gave no barrier, and CCSD(T) on r²SCAN+rVV10's paths was 67% too low, so all missed our mark. The highest step of one atom's removal didn't predict the measured activation energies of eight whole etches of Si and SiO₂, and missed our mark. Three of those, all by halogens or their atoms, had a stage for which no path to a stable product was found, and the other five were off by 0.8 eV on average (about 80%). RPBE has no dispersion term, so can put a state that dispersion binds, as it does a large adsorbed molecule, far too high. The methods' agreement is therefore also counted without it."}, {"for": ["Ge(110), with one F on each top Ge atom; site 1; (*Ge)(*GeF)GeF₂; bond to *GeF (a chain bond)", "Si(100)-(2×1), with one F on each dimer atom; site 1; (*Si)₂SiF₂; bond to *Si (a back bond)", "Si(111), with one F on each top Si atom; site 1; (*Si)₂SiF₂; bond to *Si (a back bond)", "Si₀.₅Ge₀.₅(100)-(2×1), with one F on each dimer atom; site 1; (*Ge)₂GeF₂; bond to *Ge (a back bond)", "Si₀.₅Ge₀.₅(100)-(2×1), with one F on each dimer atom; site 2; (*Ge)(*Si)SiF₂; bond to *Ge (a back bond)", "diamond(100)-(2×1), with one F on each dimer atom; site 1; (*C)₂CF₂; bond to *C (a back bond)"], "about": "Plane-wave PAW DFT on slabs in the DFT code, with no zero-point terms. A learned potential proposed the structures, r²SCAN+rVV10 converged them, and any other method is a single point on those. For five abstractions of H from silanes and germane by H or Br atoms in the gas, whose measured activation energies are 0.03 to 0.22 eV, r²SCAN+rVV10 and HSE06-D3(BJ) gave no barrier, and CCSD(T) on r²SCAN+rVV10's paths was 67% too low, so all missed our mark. The highest step of one atom's removal didn't predict the measured activation energies of eight whole etches of Si and SiO₂, and missed our mark. Three of those, all by halogens or their atoms, had a stage for which no path to a stable product was found, and the other five were off by 0.8 eV on average (about 80%). RPBE has no dispersion term, so can put a state that dispersion binds, as it does a large adsorbed molecule, far too high. The methods' agreement is therefore also counted without it. A value “on a cluster” is a hybrid's on the slab, corrected to the named method on a cluster that is cut from it, and so isn't independent of that hybrid's."}], "members": [{"member": "Ge(110), with one F on each top Ge atom; site 1; (*Ge)(*GeF)GeF₂; bond to *Ge (a back bond)", "note": "Its own record lists a doubt. A search for the etchant's first reaction there has a record of its own. Earlier steps pressed their atoms into a tight place, and the value includes the relief of any strain there.", "r²SCAN+rVV10": -1.95, "HSE06-D3(BJ)": -1.98, "rev-vdW-DF2": -2.26, "RPBE": -2.45}, {"member": "Ge(110), with one F on each top Ge atom; site 1; (*Ge)(*GeF)GeF₂; bond to *GeF (a chain bond)", "note": "Its own record lists a doubt. Earlier steps pressed their atoms into a tight place, and the value includes the relief of any strain there. It's to the lowest product found. The path's own is -1.54 eV in r²SCAN+rVV10.", "r²SCAN+rVV10": -1.61, "HSE06-D3(BJ)": -1.49, "rev-vdW-DF2": -1.76, "RPBE": -1.31}, {"member": "Si(100)-(2×1), with one F on each dimer atom; site 1; (*Si)₂SiF₂; bond to *Si (a back bond)", "note": "Its own record lists a doubt. It's to the lowest product found, which is at another bond or site than the path. The path's own is -1.29 eV in r²SCAN+rVV10.", "r²SCAN+rVV10": -1.37, "CCSD(T) on a cluster": -1.32, "HSE06-D3(BJ)": -1.26, "rev-vdW-DF2": -1.46, "RPBE": -1.26, "ωB97M-V on a cluster": -1.35}, {"member": "Si(111), with one F on each top Si atom; site 1; (*Si)₂SiF₂; bond to *Si (a back bond)", "note": "Its own record lists a doubt. In the surface before the step F74 lies 1.7 Å under Si46, where it may not get directly from the gas.", "r²SCAN+rVV10": -1.56, "CCSD(T) on a cluster": -1.51, "HSE06-D3(BJ)": -1.47, "rev-vdW-DF2": -1.61, "RPBE": -1.47, "ωB97M-V on a cluster": -1.5}, {"member": "Si₀.₅Ge₀.₅(100)-(2×1), with one F on each dimer atom; site 1; (*Ge)₂GeF₂; bond to *Ge (a back bond)", "note": "Its own record lists a doubt.", "r²SCAN+rVV10": -1.4, "CCSD(T) on a cluster": -1.3, "HSE06-D3(BJ)": -1.27, "RPBE": -1.33, "ωB97M-V on a cluster": -1.4}, {"member": "Si₀.₅Ge₀.₅(100)-(2×1), with one F on each dimer atom; site 2; (*Ge)(*Si)SiF₂; bond to *Ge (a back bond)", "note": "Its own record lists a doubt.", "r²SCAN+rVV10": -1.43, "CCSD(T) on a cluster": -1.35, "HSE06-D3(BJ)": -1.29, "RPBE": -1.34, "ωB97M-V on a cluster": -1.44}, {"member": "Si₀.₅Ge₀.₅(100)-(2×1), with one F on each dimer atom; site 3; (*Si)₂GeF₂; bond to *Si (a back bond)", "note": "Its own record lists a doubt. A search for the etchant's first reaction there has a record of its own. It's to the lowest product found. The first search's product gives -1.22 eV in r²SCAN+rVV10.", "r²SCAN+rVV10": -1.32, "HSE06-D3(BJ)": -1.22, "rev-vdW-DF2": -1.42, "RPBE": -1.21}, {"member": "Si₀.₅Ge₀.₅(100)-(2×1), with one F on each dimer atom; site 4; (*Ge)₂SiF₂; bond to *Ge (a back bond)", "note": "Its own record lists a doubt. It's to the lowest product found. The path's own is -1.47 eV in r²SCAN+rVV10.", "r²SCAN+rVV10": -1.54, "HSE06-D3(BJ)": -1.44, "RPBE": -1.61}, {"member": "diamond(100)-(2×1), with one F on each dimer atom; site 1; (*C)₂CF₂; bond to *C (a back bond)", "note": "Its own record lists a doubt. Earlier steps pressed their atoms into a tight place, and the value includes the relief of any strain there. It's to the lowest product found, which is at another bond or site than the path. The path's own is -2.26 eV in r²SCAN+rVV10.", "r²SCAN+rVV10": -2.94, "CCSD(T) on a cluster": -2.74, "HSE06-D3(BJ)": -2.83, "rev-vdW-DF2": -2.7, "RPBE": -2.56, "ωB97M-V": -2.73}]}]}